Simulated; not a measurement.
{"formula": "FePt3", "space_group": "C2/m", "property": "orbital make-up of the electronic states", "method": {"name": "r²SCAN, with Löwdin's projections of the states", "program": "our DFT code", "known_error": "In our tests on 61 crystals, our DFT code and VASP agreed within 0.05 eV on a centre and 1 point on a share nine times in ten, but another choice of orbitals often changes a share by 10 to 60% of itself, and typically moves a centre by 0.1 eV, or by 0.3 for an early metal's d and 0.7 for a metal's p."}, "notes": ["Our DFT code projects the states on free atoms' orbitals, made orthogonal by Löwdin's method, and our own script averages over energy, so counts and shares are approximate.", "A shell's centre is the mean energy of the middle 80% of its filled states, over all its element's atoms, and its marks are the means around their 10% and 90% points. Its count includes its share of the bonds, so a formally empty shell has one too.", "Energies are from the Fermi level, and states are counted down to −12 eV. A shell may have gaps between its marks, so its centre is a mean and needn't be a level. Weight in a distant band can pull a mark far out, and the centre too.", "Densities of states are of both spins, and are converged to about 5%, except beside narrow peaks and in dips. Those at the Fermi level are averaged over about 0.1 eV, so beside a steep edge they take in its tail.", "The rest of the states lies in shells that aren't named, such as most elements' outer s, or in no orbital, as between the atoms. Most metals' empty p shells aren't projected on, so their neighbours' counts and shares take in part of that weight.", "These states are calculated without spin–orbit coupling, which would split Pt 5d.", "The remaining notes are on the crystal's structure and ground state.", "r²SCAN puts the magnetic metals Cr, Fe and Co too low in energy beside many of their compounds, so one that has been made can seem unstable, most of all where that element is among its competing phases.", "r²SCAN can give a metal moments that are too large, or that the real one lacks, and can choose the wrong order."], "caution": "The crystal's structure or ground state is in some doubt; see the notes after the results.", "values": {"filled_shells": {"Fe 3d": {"electrons_per_atom": 6.4, "centre_eV": -3.78, "lower_mark_eV": -5.8, "upper_mark_eV": -1.1}, "Pt 5d": {"electrons_per_atom": 9.0, "centre_eV": -3.6, "lower_mark_eV": -6.2, "upper_mark_eV": -0.9}}, "states_at_the_fermi_level_per_eV_per_atom": 0.82, "mean_states_per_eV_per_atom_in_ranges_from_the_fermi_level": {"−1.5 to 0 eV": 0.96, "−0.3 to 0 eV": 0.91, "0 to 0.3 eV": 0.79, "0 to 1.5 eV": 0.84}, "shares_at_the_fermi_level_percent": {"Pt 5d": 68, "Fe 3d": 20, "the rest": 12}, "states_at_the_fermi_level_per_eV_per_atom_of_its_element": {"Fe 3d": 0.67, "Pt 5d": 0.74}}, "structure": {"cell": {"a": 9.185, "b": 2.749, "c": 4.747, "beta": 101.19}, "sites": [["Fe", "2a", 0, 0, 0], ["Pt", "2d", 0, 0.5, 0.5], ["Pt", "4i", 0.2572, 0, 0.7563]], "relaxed_in": "r²SCAN", "starting_structure": "a calculated one from the Alexandria database"}, "ground_state": {"method": "r²SCAN", "program": "our DFT code", "energy_above_hull_meV_per_atom": 88, "magnetic_order": "antiferromagnetic", "kind_of_order_is_decided_in_this_method": false}, "notes_on_the_results": {"notes": ["Within 1.5 eV of the Fermi level the density of states, per eV and atom and averaged over about 0.1 eV, is highest (1.11) at the lower end of that range. Within 1.5 eV of the Fermi level it is lowest (0.60) at the upper end of that range.", "The remaining notes are on the crystal's structure and ground state.", "The crystal lies 88 meV per atom above another structure of this formula, a measured one (COD 9013737) in space group Pm-3m.", "The magnetic order is undecided, since the lowest states are too close to rank with confidence."]}, "run_times": {"this_property": ["Our DFT code, r²SCAN single point with density of states (8 atoms, 676 k-points, 4,375-point k-mesh for the density of states, spin-polarised): 64 s on 16 vCPUs (AMD EPYC)."]}}